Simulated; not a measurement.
{"formula": "C16H16O5S", "space_group": "P-1", "property": "point defect", "of": {"defect": "Cl on O's site", "site": ["O", "2i", 0.0983, 0.2287, 0.453]}, "method": {"name": "DD-RSH-CAM supercell at one k-point, with the atoms held where r²SCAN+rVV10 left them after a search in PBEsol, and corrected for its size", "program": "VASP 6.6.1, with our DFT code for the band gap and the permittivities, and pydefect 0.10.1 for the correction", "known_error": "Seventeen donors' levels were 0.19 eV from measured ones on average, but the six deeper than 0.1 eV were 0.4 off and the worst 1.7."}, "notes": ["Charges from +1 to −1 were calculated, in a supercell of 76 atoms whose images lie 8.4 Å apart. There, at one mean-value k-point, away from Γ, VASP relaxed twelve defect structures with PBEsol, and then, with r²SCAN+rVV10, the best at each charge that the defect held. A relaxation stops, often at its first step in the second functional, once it is predicted to gain under 4 meV more in the first or 8 meV in the second, and that gain is counted. One that runs out of steps may have up to 50 meV left. The size correction (after Kumagai and Oba) uses a static permittivity of 3.1 to 3.7 by axis. Of three sites it is on the one that is lowest at a charge of +1, by 0.73 and 1.10 eV in PBEsol. Its other charges were started only there, and on another site its levels may differ. Of the five sites that O has, only three were calculated.", "Only the nearest neighbours are listed, so longer bonds may be left out.", "In our tests on nine oxides of Zn, Cd or main-group metals, DD-RSH-CAM's gap was always wider than the measured one, by 0.7 eV on average. So this gap may be too wide, and levels may lie nearer one edge or both than is given.", "The remaining notes are on the crystal's structure and ground state.", "In a crystal of molecules, the gap in r²SCAN+rVV10 was typically 35 to 45% narrower than by G₀W₀ in our tests."], "caution": "Some of these results are doubtful; see the notes after them.", "structure": {"cell": {"a": 8.413, "b": 9.443, "c": 9.797, "alpha": 75.25, "beta": 84.42, "gamma": 70.13}, "sites": [["C", "2i", 0.0126, 0.0578, 0.2875], ["C", "2i", 0.0385, 0.0155, 0.797], ["C", "2i", 0.0293, 0.5796, 0.1916], ["C", "2i", 0.046, 0.7752, 0.5426], ["C", "2i", 0.1036, 0.8525, 0.6301], ["C", "2i", 0.1597, 0.503, 0.0946], ["C", "2i", 0.2089, 1.0005, 0.7985], ["C", "2i", 0.2156, 0.3415, 0.1167], ["C", "2i", 0.2288, 0.5889, 0.9824], ["C", "2i", 0.2756, 0.8398, 0.6318], ["C", "2i", 0.3275, 0.9141, 0.7166], ["C", "2i", 0.3356, 0.2666, 0.0288], ["C", "2i", 0.3502, 0.5158, 0.8937], ["C", "2i", 0.364, 0.3372, 0.5735], ["C", "2i", 0.4017, 0.3555, 0.917], ["C", "2i", 0.4426, 0.2631, 0.4539], ["H", "2i", -0.0347, 0.701, 0.1424], ["H", "2i", 0.0538, 0.9164, 0.1398], ["H", "2i", 0.0648, 0.4791, 0.7786], ["H", "2i", 0.0878, 0.5752, 0.2883], ["H", "2i", 0.1451, 0.0449, 0.2928], ["H", "2i", 0.1412, 0.7183, 0.4706], ["H", "2i", 0.1639, 0.2746, 0.2051], ["H", "2i", 0.1883, 0.7142, 0.9641], ["H", "2i", 0.2519, 0.0557, 0.865], ["H", "2i", 0.2286, 0.3563, 0.5776], ["H", "2i", 0.3772, 0.1414, 0.0466], ["H", "2i", 0.4068, 0.5815, 0.8085], ["H", "2i", 0.3802, 0.3348, 0.3548], ["H", "2i", 0.3899, 0.4449, 0.5645], ["H", "2i", 0.4283, 0.1488, 0.474], ["H", "2i", 0.459, 0.9038, 0.721], ["O", "2i", 0.0983, 0.2287, 0.453], ["O", "2i", 0.3536, 0.888, 0.1215], ["O", "2i", 0.3711, 0.632, 0.2823], ["O", "2i", 0.3827, 0.7495, 0.5522], ["O", "2i", 0.4342, 0.2263, 0.7038], ["S", "2i", 0.4522, 0.7371, 0.1983]], "relaxed_in": "r²SCAN+rVV10", "starting_structure": "a measured one from the Crystallography Open Database"}, "values": {"host_band_gap_eV": 5.67, "stable_charges": [1, 0], "further_charges_may_be_stable": true, "transition_levels": [{"charges": "+1/0", "above_valence_band_eV": 1.96, "below_conduction_band_eV": 3.71}]}, "ground_state": {"method": "r²SCAN+rVV10", "program": "our DFT code", "energy_above_hull_meV_per_atom": 226, "magnetic_order": "none"}, "notes_on_the_results": {"notes": ["VASP then ran DD-RSH-CAM on three of the defect's structures and on the perfect cell, with the atoms held. Those are the states that were stable in r²SCAN or might become so, and the hybrid hasn't tested any other charge. The valence-band top is the perfect cell's highest level, moved by r²SCAN's step from its k-point to the true top, and the gap of 5.7 eV is DD-RSH-CAM's by our DFT code. DD-RSH-CAM's share of exact exchange falls from 100% at short range to 36% at long range, which is the inverse of the crystal's electronic permittivity, and is half way between at 0.4 Å.", "A charge of −1 isn't counted, since its last carriers may belong to the host, and stay near the defect only in so small a cell. But it may be a real state of the defect.", "As the Fermi level rises through the gap, the defect's charge seems to go from +1 to 0, then −1. (+1/0) lies 1.96 eV above the valence-band top and 3.71 eV below the conduction-band bottom. (0/−1) isn't settled, and came out 4.97 eV above the valence-band top and 0.70 eV below the conduction-band bottom.", "Counting from the valence-band top, the study from r²SCAN+rVV10's energies, in HSE06's gap of 3.8 eV, has (+1/0) at 1.06 eV. That puts (+1/0) 2.74 eV below HSE06's conduction-band bottom.", "At a charge of +1, it has 1 C at 1.65 Å, where O had 1 C at 1.22 Å, and lies 0.3 Å off the site. At a charge of 0, with one unpaired electron and 43% of the atoms' spin on two C, it has 1 C at 1.68 Å, where O had 1 C at 1.22 Å, and lies 0.4 Å off the site. At a charge of −1, it has 1 C at 1.71 Å, where O had 1 C at 1.22 Å, and lies 0.5 Å off the site.", "At a charge of −1, DD-RSH-CAM leaves a force of 1.7 eV/Å, net of any in the perfect cell, on an atom, so that state might gain up to some tenths of an eV by relaxing.", "At a charge of −1 the extra electrons spread widely from each of the search's usual starting structures that settled in PBEsol, whose conduction band lies too low. A DX centre isn't ruled out."]}, "run_times": {"this_property": ["Our DFT code, r²SCAN DFPT permittivity and Born charges with their ground state (76 atoms, 24 k-points, further k-points of its own for the field's response): 66 s on 16 vCPUs (Intel Xeon).", "Our DFT code, RPA@r²SCAN dielectric matrix at one q-point with its ground state (76 atoms, 1 k-point, 2,953 empty bands, 100 eV screening cutoff): 3.8 min on 16 vCPUs (Intel Xeon).", "Our DFT code, DD-RSH-CAM single point (76 atoms, 12 k-points): 7.6 min on 32 vCPUs (AMD EPYC).", "Our DFT code, DD-RSH-CAM's screened stand-in single point with band energies (76 atoms, 12 k-points, bands at 2 k-points): 4.8 min on 32 vCPUs (Intel Xeon).", "Our DFT code, r²SCAN single point, 2 runs (76 atoms): 13 s (18 k-points) and 48 s (64 k-points) on 16 vCPUs (Intel Xeon).", "Our DFT code, r²SCAN single point with band energies, 3 runs (76 atoms): from 34 s (18 k-points, bands at 52 k-points) to 53 s (18 k-points, bands at 68 k-points) on 16 vCPUs (Intel Xeon), summing to 2.0 min.", "Our DFT code, HSE06 single point with band energies (76 atoms, 12 k-points, bands at 2 k-points): 2.9 min on 32 vCPUs (Intel Xeon).", "Our DFT code, r²SCAN DFPT Γ-point phonons, permittivity and Born charges with their ground state (76 atoms, 24 k-points, further k-points of its own for the field's response): 7.8 min on 16 vCPUs (Intel Xeon).", "pydefect, finite-size charge corrections, 13 runs: 2 to 3 s each on 4 vCPUs (AMD EPYC), summing to 34 s.", "Its runs, timed or not, include those on the perfect crystal, and the semilocal search for the defect's structures."]}}